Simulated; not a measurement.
{"material": "NaAuSn", "space_group": "Pnma (62)", "method": "Plane-wave PAW DFT in our DFT code, on a perfect, fully ordered crystal, which may really be disordered, or stable only at another pressure or temperature. The main method, r²SCAN, relaxed it at 0 K within its space group, and searched its primitive cell for a lower electronic or magnetic state. Its Fermi surface is in r²SCAN, PBEsol, LAK (the meta-GGA of Lebeda, Aschebrock and Kümmel), HSE06 and r²SCAN with spin–orbit coupling, all from that structure and any moments, with no further search. Spin–orbit coupling is left out unless it's named. The interpolated bands were cut into sheets at a row of energies, for a thermal mean at 295 K, and Chambers's formula was summed over the electrons' semiclassical orbits on them, without magnetic breakdown. Except in any section on phonons, the scattering isn't calculated. Every state is assumed to have either the same mean free path λ or the same relaxation time, whose size then cancels from the weak-field Hall coefficient.", "definitions": "The Hall tensor R is that of E = (R B) × J, and is negative for electrons. Its mean is a third of its trace. The Hall density is 1/|eR|, from that mean, and counts the carriers only for a single round pocket. ρλ is the resistivity times an equal path, and its mean is that of the mean conductivity. The Hall mobility is the size of the mean R over the mean resistivity, so in an anisotropic metal it mixes directions. It's left out where the anisotropy is extreme, or puts it above the mobility for every choice of axes. The ballistic conductance is per area of the named plane. x lies along a, y in the plane of a and b, and z at right angles to both.", "tests": "Our tests, as shares of a Hall tensor's largest component (or of 0.5e-10 m³/C, if that is more), for assumed scattering: in the main method, finer meshes and sheets moved about 4,000 metals' tensors at 0 K by a median 0.3%, about one in 100 by over 10%, and the worst by 56%. Our own sum over the triangles stands in for the orbits where the usual sheets failed, where ρλ differs over tenfold between directions, or where the tensors at 0 and 295 K lie very far apart. In PBEsol, VASP with BoltzTraP2 repeated 131 cells of up to 8 atoms within a median 2.5% for equal paths and 5% for equal times, though a tenth were over about 20% off, and the worst 73%. The finer settings moved the mean transverse magnetoresistance at 100 T nm by a median 0.3% of itself and up to 20%, where it's over 0.001%. HSE06's k-mesh is twice as coarse as the others', and neither it nor the phonons' meshes were tested.", "lab_check": "Our Hall coefficients missed their lab check, which was fixed beforehand for equal paths. In 15 nonmagnetic compounds at room temperature, two of them silicides and none an aluminide, the main method's differed from the measured ones by a median 59%, with one sign wrong, and 5 of 14 elements' signs were wrong too. For equal times the compounds' differed by 57%, with no sign wrong. With the phonons' own scattering they differed by 39%, with no sign wrong, in the 14 that gave a value. Most of the measurements are of films or were read off figures, and three doubtful ones were left out. Other studies of three of our worst misses, which we looked for only afterwards, differ from those used by up to tenfold and lie nearer to ours, so these figures may overstate our errors up to twofold.", "doubts": ["Some of these results are doubtful; see the notes after them."], "with_the_phonons'_scattering": "Its phonons weren't calculated, so its stability is unchecked too.", "Hall_coefficient_at_295_K_for_assumed_scattering_1e-10_m3_C": {"r²SCAN": {"equal_mean_free_paths": {"field along a": 1.42, "field along b": -4.15, "field along c": -4.18, "mean": -2.31}, "equal_relaxation_times": {"field along a": 0.964, "field along b": -1.52, "field along c": -4.34, "mean": -1.63}}, "PBEsol": {"equal_mean_free_paths": {"field along a": 0.417, "field along b": -4.45, "field along c": -3.97, "mean": -2.67}, "equal_relaxation_times": {"field along a": 0.454, "field along b": -1.4, "field along c": -4.22, "mean": -1.72}}, "LAK": {"equal_mean_free_paths": {"field along a": 1.83, "field along b": -4.43, "field along c": -4.38, "mean": -2.33}, "equal_relaxation_times": {"field along a": 1.24, "field along b": -1.92, "field along c": -4.32, "mean": -1.67}}, "HSE06": {"equal_mean_free_paths": {"field along a": 1.26, "field along b": -4.67, "field along c": -5.08, "mean": -2.83}, "equal_relaxation_times": {"field along a": 0.528, "field along b": -2.27, "field along c": -5.94, "mean": -2.56}}, "r²SCAN with spin–orbit coupling": {"equal_mean_free_paths": {"field along a": 1.83, "field along b": -5.84, "field along c": -3.29, "mean": -2.43}, "equal_relaxation_times": {"field along a": 1.27, "field along b": -2.73, "field along c": -3.63, "mean": -1.7}}}, "its_mean_for_equal_paths": {"sign": "All 5 methods with a value have it negative, though they share that assumption.", "range_across_methods_1e-10_m3_C": 0.52, "as_percent_of_their_mean_size": 21.0}, "from_that_mean": {"r²SCAN": {"sign": "as of electrons", "Hall_density_1e22_per_cm3": 2.71, "Hall_density_per_atom": 0.632, "Hall_mobility_for_each_nm_of_path_cm2_V_s": 0.918}, "PBEsol": {"sign": "as of electrons", "Hall_density_1e22_per_cm3": 2.34, "Hall_density_per_atom": 0.546, "Hall_mobility_for_each_nm_of_path_cm2_V_s": 1.09}, "LAK": {"sign": "as of electrons", "Hall_density_1e22_per_cm3": 2.68, "Hall_density_per_atom": 0.626, "Hall_mobility_for_each_nm_of_path_cm2_V_s": 0.914}, "HSE06": {"sign": "as of electrons", "Hall_density_1e22_per_cm3": 2.21, "Hall_density_per_atom": 0.515, "Hall_mobility_for_each_nm_of_path_cm2_V_s": 1.12}, "r²SCAN with spin–orbit coupling": {"sign": "as of electrons", "Hall_density_1e22_per_cm3": 2.56, "Hall_density_per_atom": 0.598, "Hall_mobility_for_each_nm_of_path_cm2_V_s": 0.946}}, "by_band_in_r²SCAN_for_equal_paths": {"about": "The bands near the Fermi level, upwards in energy, but for those with next to no part. Two that a screw axis sticks together on a face of the zone count as one.", "bands": [{"percent_of_the_conductivity": 0.1, "part_of_the_mean_Hall_coefficient_1e-10_m3_C": 0.206}, {"percent_of_the_conductivity": 49.0, "part_of_the_mean_Hall_coefficient_1e-10_m3_C": 3.65}, {"percent_of_the_conductivity": 50.9, "part_of_the_mean_Hall_coefficient_1e-10_m3_C": -6.16}]}, "magnetoresistance": {"about": "The rise of the resistivity in a field, in % and to no finer than 0.001, for equal paths. It depends only on the field times the path. A mean is over fields and currents along x, y and z. These values have no lab check.", "transverse_mean": {"r²SCAN": {"100 T nm": 1.3, "1000 T nm": 37.0}, "PBEsol": {"100 T nm": 1.5, "1000 T nm": 40.0}, "LAK": {"100 T nm": 1.2, "1000 T nm": 36.0}, "HSE06": {"100 T nm": 1.3, "1000 T nm": 37.0}, "r²SCAN with spin–orbit coupling": {"100 T nm": 1.6, "1000 T nm": 41.0}}, "longitudinal_mean": {"r²SCAN": {"100 T nm": 0.6, "1000 T nm": 11.0}, "PBEsol": {"100 T nm": 0.7, "1000 T nm": 12.0}, "LAK": {"100 T nm": 0.55, "1000 T nm": 10.0}, "HSE06": {"100 T nm": 0.6, "1000 T nm": 11.0}, "r²SCAN with spin–orbit coupling": {"100 T nm": 0.47, "1000 T nm": 9.3}}, "in_r²SCAN_at_100_T_nm": {"field along x": {"current along x": 0.96, "current along y": 0.88, "current along z": 1.7}, "field along y": {"current along x": 1.4, "current along y": 0.26, "current along z": 0.73}, "field along z": {"current along x": 2.1, "current along y": 0.87, "current along z": 0.6}}}, "Fermi_surface": {"r²SCAN": {"rho_lambda_1e-16_ohm_m2": {"along a": 37.6, "along b": 19.8, "along c": 23.6, "mean": 25.1}, "mean_speed_1e5_m_s": 8.24, "ballistic_conductance_1e15_S_m2": {"(001)": 0.3, "(100)": 0.23, "(010)": 0.349, "(110)": 0.317, "(101)": 0.28, "(011)": 0.341, "(111)": 0.316}}, "PBEsol": {"rho_lambda_1e-16_ohm_m2": {"along a": 35.9, "along b": 19.3, "along c": 23.3, "mean": 24.5}, "mean_speed_1e5_m_s": 7.88, "ballistic_conductance_1e15_S_m2": {"(001)": 0.305, "(100)": 0.239, "(010)": 0.359, "(110)": 0.326, "(101)": 0.287, "(011)": 0.349, "(111)": 0.323}}, "LAK": {"rho_lambda_1e-16_ohm_m2": {"along a": 38.8, "along b": 20.2, "along c": 23.4, "mean": 25.4}, "mean_speed_1e5_m_s": 8.29, "ballistic_conductance_1e15_S_m2": {"(001)": 0.299, "(100)": 0.224, "(010)": 0.34, "(110)": 0.31, "(101)": 0.276, "(011)": 0.337, "(111)": 0.312}}, "HSE06": {"rho_lambda_1e-16_ohm_m2": {"along a": 38.5, "along b": 20.1, "along c": 23.2, "mean": 25.2}, "mean_speed_1e5_m_s": 8.91, "ballistic_conductance_1e15_S_m2": {"(001)": 0.302, "(100)": 0.224, "(010)": 0.344, "(110)": 0.313, "(101)": 0.279, "(011)": 0.339, "(111)": 0.314}}, "r²SCAN with spin–orbit coupling": {"rho_lambda_1e-16_ohm_m2": {"along a": 40.2, "along b": 19.5, "along c": 24.7, "mean": 25.7}, "mean_speed_1e5_m_s": 7.65, "ballistic_conductance_1e15_S_m2": {"(001)": 0.286, "(100)": 0.212, "(010)": 0.345, "(110)": 0.315, "(101)": 0.265, "(011)": 0.337, "(111)": 0.312}}}, "at_0_K": {"Hall_coefficient_1e-10_m3_C": {"r²SCAN": {"equal_mean_free_paths": {"field along a": 1.83, "field along b": -4.98, "field along c": -4.31, "mean": -2.49}, "equal_relaxation_times": {"field along a": 1.01, "field along b": -1.69, "field along c": -4.42, "mean": -1.7}}}, "largest_change_of_a_component_with_finer_meshes_and_sheets_in_r²SCAN": {"equal_mean_free_paths": {"1e-10_m3_C": 0.007, "percent_of_the_largest_component": 0.1}, "equal_relaxation_times": {"1e-10_m3_C": 0.011, "percent_of_the_largest_component": 0.2}}}, "copper_calculated_likewise": {"Hall_coefficient_at_295_K_1e-10_m3_C": {"with_the_phonons'_scattering": {"r²SCAN": -0.399, "PBEsol": -0.389, "RPBE": -0.477}, "equal_mean_free_paths": {"r²SCAN": -0.357, "PBEsol": -0.358, "LAK": -0.35, "HSE06": -0.375}, "equal_relaxation_times": {"r²SCAN": -0.452, "PBEsol": -0.453, "LAK": -0.444, "HSE06": -0.472}}, "transverse_magnetoresistance_at_100_T_nm_percent": {"r²SCAN": 0.027, "PBEsol": 0.027, "LAK": 0.027, "HSE06": 0.028}}, "structure_in_r²SCAN": {"conventional_cell": {"lengths_A": [7.5132, 4.601, 8.0979], "angles_deg": [90.0, 90.0, 90.0]}, "primitive_vectors_A": [[7.5132, 0.0, 0.0], [0.0, 4.601, 0.0], [0.0, 0.0, 8.0979]], "fractional_sites": [["Na", 0.0154, 0.25, 0.1745], ["Na", 0.4846, 0.75, 0.6745], ["Na", 0.9846, 0.75, 0.8255], ["Na", 0.5154, 0.25, 0.3255], ["Au", 0.2945, 0.25, 0.8784], ["Au", 0.2055, 0.75, 0.3784], ["Au", 0.7055, 0.75, 0.1216], ["Au", 0.7945, 0.25, 0.6216], ["Sn", 0.1637, 0.25, 0.5643], ["Sn", 0.3363, 0.75, 0.0643], ["Sn", 0.8363, 0.75, 0.4357], ["Sn", 0.6637, 0.25, 0.9357]]}, "notes_on_the_results": {"doubts": ["In r²SCAN its bands' parts of the mean Hall coefficient for equal paths nearly cancel, so unequal scattering could change even its sign."]}, "run_times": ["r²SCAN relaxation of the crystal, with a search for lower electronic states, in our DFT code (12 atoms): 217 s on 32 vCPUs (Intel Xeon).", "r²SCAN Fermi sheets at 295 K, with their orbits in a magnetic field, in our DFT code (12 atoms): 274 s on 16 vCPUs (AMD EPYC).", "r²SCAN Fermi sheets at 0 K, with their orbits in a magnetic field, in our DFT code, 2 runs (12 atoms): 52 to 159 s each on 16 vCPUs (Intel Xeon).", "PBEsol Fermi sheets at 295 K, with their orbits in a magnetic field, in our DFT code (12 atoms): 226 s on 16 vCPUs (AMD EPYC).", "LAK Fermi sheets at 295 K, with their orbits in a magnetic field, in our DFT code (12 atoms): 235 s on 16 vCPUs (AMD EPYC).", "HSE06 Fermi sheets at 295 K, with their orbits in a magnetic field, in our DFT code (12 atoms): 252 s on 16 vCPUs (AMD EPYC).", "r²SCAN with spin–orbit coupling Fermi sheets at 295 K, with their orbits in a magnetic field, in our DFT code (12 atoms): 273 s on 16 vCPUs (Intel Xeon)."]}